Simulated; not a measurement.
{"formula": "Cd3ZnSe4", "space_group": "P-43m", "property": "quasiparticle band gap", "method": {"name": "G₀W₀ from r²SCAN, without phonons or spin–orbit coupling, but for the values that name the coupling", "program": "dft", "known_error": "In our tests on 44 semiconductors without heavy atoms, none an oxide, G₀W₀ from r²SCAN missed the measured band gap by 0.15 eV on average, and was more often too wide."}, "notes": ["For the gap with spin–orbit coupling, each band edge is moved as the coupling moves it in r²SCAN.", "The DFT code gives the quasiparticle levels, and our own scripts extrapolate them in plane waves and k-points and interpolate them onto a denser mesh of k-points."], "values": {"band_gap_eV": 1.89, "gap_type": "direct", "valence_top_at": "Γ", "conduction_bottom_at": "Γ", "least_direct_gap_eV": 1.89, "numerical_error_eV": 0.06, "quasiparticle_weight_at_valence_top": 0.77, "quasiparticle_weight_at_conduction_bottom": 0.81, "gap_between_the_same_states_in_r²SCAN_eV": 1.22, "gap_between_the_same_states_with_bare_exchange_eV": 6.9, "band_gap_with_spin_orbit_eV": 1.77, "least_direct_gap_with_spin_orbit_eV": 1.77}, "structure": {"cell": {"a": 5.984}, "sites": [["Cd", "3c", 0, 0.5, 0.5], ["Zn", "1a", 0, 0, 0], ["Se", "4e", 0.2376, 0.2376, 0.2376]], "relaxed_in": "r²SCAN+rVV10", "starting_structure": "a calculated one from the Materials Project"}, "ground_state": {"method": "r²SCAN+rVV10", "program": "dft", "energy_above_hull_meV_per_atom": 9, "band_gap_eV": 1.17, "magnetic_order": "none"}, "notes_on_the_results": {"notes": ["G₀W₀ starts from r²SCAN without rVV10, whose gap on this structure is 1.22 eV.", "On 125 k-points, with the screening and the empty bands cut off at 100 eV, G₀W₀'s gap is an unconverged 1.79 eV. Extrapolating the mesh, from 54 and 125 points, changes that by +0.02 eV. Extrapolating the basis, by runs with harder PAW files and cutoffs of up to 260 eV on a coarser mesh, and by a remainder that is fitted to higher cutoffs in small cells, changes it by +0.08 eV. The numerical error is about ±0.06 eV, mostly from the basis."]}, "run_times": {"this_property": ["G₀W₀@r²SCAN quasiparticle energies with their ground state, 5 runs (8 atoms): from 14 s (4 k-points, 555 bands, 100 eV screening cutoff) to 91 s (4 k-points, 2,112 bands, 260 eV screening cutoff) on 4 vCPUs (AMD EPYC), summing to 3.9 min.", "G₀W₀@r²SCAN quasiparticle energies with their ground state (8 atoms, 5×5×5 k-mesh, 555 bands, 100 eV screening cutoff): 72 s on 16 vCPUs (AMD EPYC).", "r²SCAN+rVV10 single point with band energies (8 atoms, 54 k-points, bands at 15 k-points): 10 s on 4 vCPUs (Intel Xeon 6975P-C).", "r²SCAN single point, 2 runs (8 atoms): 8 s (54 k-points) and 8 s (256 k-points) on 4 vCPUs (AMD EPYC).", "r²SCAN single point with band energies, 2 runs (8 atoms, 54 k-points): 7 s (bands at 2 k-points) and 9 s (bands at 19 k-points) on 4 vCPUs (AMD EPYC).", "r²SCAN+SOC single point with band energies (8 atoms, 54 k-points, with a search for the band edges over many further k-points): 12 s on 16 vCPUs (AMD EPYC).", "Together these used 41 vCPU-minutes."]}}